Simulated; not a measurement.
{"molecule": "Bi(NH2)2", "what": "The cross section and rate for the ionisation of diamidobismuth by electrons, with its polarisability, in the gas", "formula": "H4BiN2", "ligands": {"NH2": "amido"}, "about": "Each species is calculated as one molecule in vacuum, in its lowest form found. Molecules are chosen to fill series, and some have never been made.", "series": ["The ions of M(NH2)2, in the gas", "The ions of BiX2, in the gas", "The ions of Bi(NH2)ₙ, in the gas"], "method": {"structure": "The lowest form found of the neutral, a doublet, from starts that the learned potential OrbMol-v2 proposed. It was relaxed in ωB97X-D3(BJ), in PySCF.", "cross_section": "The binary-encounter-Bethe (BEB) model of Kim and Rudd (Phys. Rev. A 50, 3954), a formula with no fitted constant, on the binding and kinetic energies of Hartree–Fock orbitals from PySCF 2.15.1. Those are in def2-TZVP. The level with the largest share (94%) of the orbital that ωB97X-D3(BJ)'s ion lacks is moved to ωB97M-V's vertical ionisation energy, as is any that lies above that, and the others keep Hartree–Fock's energies, which are often too deep. The rates depend strongly on those levels, so they're rougher than the peak. It's the total over all the ions that a collision gives, but leaves out excitation followed by autoionisation. Orbitals of like energies are listed together. Atoms beyond Ne have that basis uncontracted, and SBKJC core potentials, after Huo and Kim (Chem. Phys. Lett. 319, 576). Ionisation from those cores is left out.", "on_G₀W₀'s_levels": "The same sum, on ωB97X-D3(BJ)'s orbitals in that basis, with their binding energies from PySCF's G₀W₀ (density-fitted, by analytic continuation), and with no level moved. Each estimates a band of the photoelectron spectrum, without spin–orbit coupling, though beyond about 20 eV a real band often breaks up into satellites. Levels that DFT puts deeper than 40 eV only keep DFT's energies, and are marked so. A level's make-up is Löwdin's, in the free atoms' orbitals. Each spin has levels of its own, which only roughly stand for the ion's multiplets.", "dipole_and_polarisability": "ωB97M-V without its VV10 term, in PySCF, with all electrons in x2c-TZVPPall and diffuse functions. The polarisability is the electronic part alone, from the dipole in small static fields."}, "checks_against_measurements": ["On 13 measured peak cross sections of main-group molecules (etchants, CO2 and halides of Si, Ga, Ge and Sn), BEB on Hartree–Fock's levels is off by a mean of 1.54 Å² (20.6%), and it misses the limits that were set beforehand (20% in values, 50% in their differences, and 85% of those with the right sign). Its mean signed error is -9.8%, and its largest is 3.71 Å². Its differences between related molecules are 38% off, and 10 of the 11 that are clearly not zero have the right sign. On those 13, BEB on G₀W₀'s levels is off by 22.7%, and misses the limits too. On 7 more (alcohols, oxides of nitrogen and C2H2), which are too few to judge, the two are off by 12.5% and 20.6%, or 16.1% and 19.5% with a rough value for SiMe4.", "The rates, and the cross sections away from the peak, aren't checked.", "On 240 measured photoelectron bands up to 20 eV, of 50 small closed-shell molecules with no metal (matched in order), G₀W₀ is off by a mean of 0.24 eV (1.6%) and at most 1.0 eV, which passes the limit of 3% that was set beforehand. On 58 measured first bands of closed shells, many with heavy atoms, G₀W₀ is off by a mean of 0.15 eV (1.3%) and at most 0.5 eV, which passes the limit of 3% that was set beforehand. Radicals' aren't checked.", "On 16 measured polarisabilities (of hydrides, halides, three metallocenes and OsO4), ωB97M-V is off by a mean of 0.31 Å³ (3.6%), which passes the limit of 6% that was set beforehand, as do its trends. It had no case like this one, so this counts as unchecked."], "vertical_ionisation_energy_eV": {"ωB97M-V": 6.98, "PBE0-D3(BJ)": 6.92, "r²SCAN-D4": 6.89, "B2GP-PLYP-D3(BJ)": 6.85, "CCSD(T)": 6.85}, "Hartree–Fock_orbitals_[binding_eV,kinetic_eV,electrons]": [[7.4, 16.8, 1, "moved to the ionisation energy"], [9.5, 33.7, 1], [10.0, 34.7, 1], [10.9, 35.1, 1], [11.5, 32.7, 1], [12.0, 32.0, 1], [12.6, 34.3, 1], [13.3, 37.4, 2], [16.8, 35.2, 2], [17.1, 33.7, 2], [19.0, 18.8, 1], [20.3, 17.0, 1], [29.5, 49.4, 2], [30.2, 45.5, 2], [422.5, 602.0, 4]], "BEB_cross_section_Å²": {"8 eV": 0.235, "10 eV": 0.713, "12 eV": 1.42, "15 eV": 2.8, "20 eV": 4.9, "30 eV": 7.73, "50 eV": 9.79, "70 eV": 10.0, "100 eV": 9.52, "200 eV": 7.32, "500 eV": 4.2, "1000 eV": 2.52}, "its_peak": {"eV": 66, "Å²": 10.0}, "BEB_rate_coefficient_for_Maxwellian_electrons_m³_per_s": {"kT = 2 eV": {"value": 8.8e-16, "with_the_methods'_highest_and_lowest_ionisation_energies": [8.8e-16, 9.5e-16]}, "kT = 3 eV": {"value": 4.5e-15, "with_the_methods'_highest_and_lowest_ionisation_energies": [4.5e-15, 4.7e-15]}, "kT = 5 eV": {"value": 2.1e-14, "with_the_methods'_highest_and_lowest_ionisation_energies": [2.1e-14, 2.1e-14]}, "kT = 10 eV": {"value": 8.5e-14, "with_the_methods'_highest_and_lowest_ionisation_energies": [8.5e-14, 8.6e-14]}}, "on_G₀W₀'s_levels": {"G₀W₀_levels_[binding_eV,kinetic_eV,electrons,make-up]": [[7.0, 18.8, 1, "78% Bi 6p"], [8.9, 38.1, 1, "84% N 2p"], [9.3, 38.6, 1, "84% N 2p"], [10.0, 34.5, 1, "79% N 2p"], [10.5, 32.5, 1, "73% N 2p, 24% Bi 6p"], [11.3, 31.8, 1, "49% N 2p, 25% Bi 6p"], [11.7, 33.2, 1, "53% N 2p, 23% Bi 6p"], [12.3, 38.0, 2, "70% N 2p"], [15.7, 35.9, 2, "64% N 2p, 32% H 1s"], [16.0, 34.4, 2, "64% N 2p, 32% H 1s"], [17.8, 18.3, 1, "62% Bi 6s, 31% N 2p"], [18.5, 17.8, 1, "66% Bi 6s, 26% N 2p"], [25.5, 50.3, 2, "62% N 2s, 29% H 1s"], [26.0, 45.1, 2, "58% N 2s, 27% H 1s"], [391.3, 601.5, 4, "100% N 1s", "DFT's"]], "BEB_cross_section_Å²": {"8 eV": 0.221, "10 eV": 0.78, "12 eV": 1.69, "15 eV": 3.29, "20 eV": 5.69, "30 eV": 8.78, "50 eV": 10.9, "70 eV": 11.1, "100 eV": 10.5, "200 eV": 8.04, "500 eV": 4.59, "1000 eV": 2.75}, "its_peak": {"eV": 64, "Å²": 11.2}, "BEB_rate_coefficient_for_Maxwellian_electrons_m³_per_s": {"kT = 2 eV": 9.8e-16, "kT = 3 eV": 5.2e-15, "kT = 5 eV": 2.4e-14, "kT = 10 eV": 9.7e-14}, "agreement": "Its first level, at 6.98 eV, is 1% above ωB97M-V's vertical ionisation energy without its spin–orbit shift. Its peak is 11% above that on Hartree–Fock's levels, and its rate at kT = 3 eV is 15% above theirs."}, "in_ωB97M-V": {"dipole_moment_D": 1.49, "mean_polarisability_Å³": 10.3}, "atoms_in_ωB97X-D3(BJ)_Å": "Bi 0.000 0.000 0.000; N -1.634 -1.005 -0.910; H -1.870 -0.658 -1.832; H -1.454 -2.000 -0.981; N -0.117 -1.425 1.570; H 0.505 -1.235 2.346; H -1.063 -1.491 1.929", "run_times": ["ωB97X-D3(BJ) relaxations of a neutral species, with its vibrations, and its single points in four functionals and with spin–orbit coupling, and its ions at that structure, its Hartree–Fock orbitals and its dipole in small fields, in PySCF (7 atoms): 546 s on 4 vCPUs (AMD EPYC).", "ωB97X-D3(BJ) single points of a neutral and its cation, with the neutral's Hartree–Fock orbitals and G0W0 levels, in PySCF (7 atoms): 32 s on 4 vCPUs (AMD EPYC)."]}